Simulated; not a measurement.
{"formula": "BaMg3TiN4", "space_group": "Cm", "property": "point defect", "of": {"defect": "Mg on Ti's site"}, "method": {"name": "HSE06 supercell at one k-point, with the atoms held where r²SCAN left them after a search in PBEsol, and corrected for its size, with a higher spin's energy counted from its closed shell's by a second code", "program": "VASP 6.6.1, with our DFT code for the band gap and the permittivities, our DFT code for the energy of a higher spin against its closed shell, and pydefect 0.10.1 for the correction", "known_error": "This sort of defect wasn't checked systematically, but donors' levels deeper than 0.1 eV were 0.3 eV from measured ones on average, and anion vacancies' 0.5 eV. None of those checks against measurement had a state whose energy was counted from its closed shell's by a second code, as one is here."}, "notes": ["Charges from 0 to −2 were calculated, in a supercell of 72 atoms whose images lie 11.0 Å apart. There, at one mean-value k-point, away from Γ, VASP relaxed eight defect structures with PBEsol, and then, with r²SCAN, the best at each charge that the defect held. A relaxation stops, often at its first step in the second functional, once it is predicted to gain under 4 meV more in the first or 8 meV in the second, and that gain is counted. One that runs out of steps may have up to 50 meV left. The size correction (after Kumagai and Oba) uses a static permittivity of 14.8 to 17.2 by axis.", "The remaining notes are on the crystal's structure and ground state.", "The gap in r²SCAN is typically 20 to 30% too narrow, by our tests."], "caution": "Some of these results are doubtful; see the notes after them.", "values": {"host_band_gap_eV": 3.33, "stable_charges": [0, -1, -2], "further_charges_may_be_stable": true, "transition_levels": [{"charges": "0/-1", "above_valence_band_eV": null, "below_conduction_band_eV": null}, {"charges": "-1/-2", "above_valence_band_eV": 0.95, "below_conduction_band_eV": 2.38}]}, "structure": {"cell": {"a": 11.807, "b": 3.516, "c": 8.434, "beta": 134.28}, "sites": [["Ba", "2a", 0, 0, 0], ["Mg", "2a", 0.1848, 0, 0.5553], ["Mg", "2a", 0.3748, 0, 0.1948], ["Mg", "2a", 0.651, 0, 0.8303], ["Ti", "2a", 0.8204, 0, 0.4572], ["N", "2a", 0.2541, 0, 0.8546], ["N", "2a", 0.4044, 0, 0.6183], ["N", "2a", 0.62, 0, 0.3696], ["N", "2a", 0.7781, 0, 0.1967]], "relaxed_in": "r²SCAN", "starting_structure": "a calculated one, made by putting other elements into a structure from the Materials Project or the Crystallography Open Database and relaxing it with the learned potential PET-OMat"}, "ground_state": {"method": "r²SCAN", "program": "our DFT code", "energy_above_hull_meV_per_atom": 0, "magnetic_order": "none"}, "notes_on_the_results": {"notes": ["VASP then ran HSE06 on four of the defect's structures and on the perfect cell, with the atoms held. Those are the states that were stable in r²SCAN or might become so, and the hybrid hasn't tested any other charge. The valence-band top is the perfect cell's highest level, moved by r²SCAN's step from its k-point to the true top, and the gap of 3.3 eV is HSE06's by our DFT code.", "A carrier is widely spread in the hybrid. In so small a cell its exchange with itself and the size correction then make its level too deep, so that isn't settled. In our tests such acceptors came out 0.15 to 0.35 eV deeper than measured.", "As the Fermi level rises through the gap, the defect's charge goes from 0 to −1, then −2. (0/−1) isn't settled, and came out 0.42 eV above the valence-band top and 2.91 eV below the conduction-band bottom. (−1/−2) lies 0.95 eV above the valence-band top and 2.38 eV below the conduction-band bottom. No positive state was found to be stable in the gap.", "Counting from the valence-band top, the study from r²SCAN's energies, in the same gap, has (0/−1) at 0.11 eV; (−1/−2) at 1.05 eV. That study's figures are by VASP.", "At a charge of −2, it has 4 N at 2.03 to 2.19 Å, where Ti had 4 N at 1.88 to 2.01 Å. At a charge of −1, with one unpaired electron and 53% of the atoms' spin on one N, it has 4 N at 2.06 to 2.14 Å, where Ti had 4 N at 1.88 to 2.01 Å. At a charge of 0, with two unpaired electrons and 65% of the atoms' spin on three N, it has 4 N at 2.06 to 2.16 Å, where Ti had 4 N at 1.88 to 2.01 Å.", "Where a closed shell's last filled and first empty orbitals lay close in energy and were at least partly localised, our DFT code relaxed it in r²SCAN both without spin and as a triplet. For the charge of 0, where they lay 0.03 eV apart, the triplet was then relaxed in VASP too, and there it lies 0.76 eV lower than the closed shell once the spread carriers have moved with the band edges (0.25 eV lower before), and so takes its place. Our DFT code then ran HSE06 on both spins, each held at its own structure in r²SCAN. The higher spin's energy is VASP's for the closed shell plus our DFT code's difference, and its atoms' spins are our DFT code's, by Hirshfeld's partition. In HSE06 the triplet at 0 is 0.52 eV lower than the closed shell, and takes its place. No state with opposed spins and no net moment was sought.", "At a charge of 0 a carrier has a wide orbital, which in so small a cell gains up to 0.13 eV too much by exchange with itself, so it may be bound that much less.", "No run was made at a positive charge, since the search stops where PBEsol shows no level of the defect's own for more holes, so such a state isn't ruled out.", "Each charge's spin was chosen at a k-point that splits degenerate levels, and in PBEsol unless another came close there or a triplet was run as above, so a higher one may be the true one. Only the nearest neighbours are listed, so longer bonds may be left out.", "HSE06 often makes so wide a gap too narrow, by a few tenths of an eV or, in the widest, by over 2 eV, so levels may lie further from one edge or both than is given, and one just inside the true gap may be missed."]}, "run_times": {"this_property": ["Our DFT code, r²SCAN single point (9 atoms, 81 k-points): 16 s on 4 vCPUs (Intel Xeon).", "Our DFT code, HSE06 single point with band energies (9 atoms, 81 k-points, bands at 8 k-points): 83 s on 16 vCPUs (AMD EPYC).", "Our DFT code, r²SCAN single point with band energies (9 atoms, 192 k-points, bands at 4 k-points): 18 s on 4 vCPUs (Intel Xeon).", "Our DFT code, r²SCAN DFPT Γ-point phonons, permittivity and Born charges with their ground state (9 atoms, 144 k-points, further k-points of its own for the field's response): 22 s on 16 vCPUs (AMD EPYC).", "pydefect, finite-size charge corrections, 15 runs: 1 to 5 s each on 4 vCPUs (AMD EPYC), summing to 39 s.", "Our DFT code, r²SCAN relaxation of a supercell's atoms, to compare its spins, 2 runs (72 atoms, 1 k-point): 55 s (2 steps) and 2.4 min (spin-polarised, 3 steps) on 4 vCPUs (Intel Xeon).", "Our DFT code, HSE06 single point of a supercell, to compare its spins, 2 runs (72 atoms, 1 k-point): 2.9 min and 13 min (spin-polarised) on 4 vCPUs (Intel Xeon).", "Its runs, timed or not, include those on the perfect crystal, and the semilocal search for the defect's structures."]}}